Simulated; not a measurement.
{"subject": "A step of wet etching: the Ge–O bond of Ge(OH)₃–OGe(OH)₃, attacked in water by H₃O⁺ (hydrolysis), with no further water molecules", "context": "The cluster is a free molecule that stands for one site of GeO₂, with no lattice to hold it. The etchant is met in acid baths. Clusters and etchants are crossed systematically, so this needn't be a workable etch, and one step's rate isn't a film's etch rate.", "cluster_smiles": "[OH][Ge]([OH])([OH])[O:2][Ge:1]([OH])([OH])[OH]", "etchant_smiles": "[OH3+:3]", "numbered_atoms": "1 is the centre, 2 leaves it, and 3 or an atom like it attacks. Protons on N, O, S and halogens are free to move, so the names are of the starting forms.", "total_charge": 1, "method": {"search": "A learned potential (OrbMol-v2), with a correction for the solvent that we fitted to DFT, searched at random for the complexes, intermediates and saddles, with protons passing directly or by way of the other molecules. It kept only paths on which the named etchant breaks the named bond, though a water may bind the centre too, and which leave the cluster's other bonds whole. So an attack by another of the molecules, on another bond or on a capping group may be faster. Most of that search ran on a quicker network that we taught to copy the potential, which then refined the lowest. All structures are closed shells, so no path by way of radicals, or of the solid's own electrons and holes, was searched.", "structures_and_vibrations": "B3LYP-D4 in PySCF, in a C-PCM continuum of water with SMD's radii (but at least 2 Å for metals), then converged the lowest candidates, followed each saddle downhill to both its ends by relaxations in short steps, and gave the vibrations, by differences of its forces. Its basis is def2-SVP on H to F, and def2-TZVP on heavier atoms without the main groups' f functions, with diffuse functions on N, chalcogens and halogens. Every structure, vibration and energy here is from DFT or beyond. ", "energies": "Final energies are single points by PySCF, in the def2-TZVPD basis with density fitting, in SMD's continuum of water at 25 °C, with SMD18's radii for Br and I and at least 2 Å for each metal. Elements past Kr have def2's scalar-relativistic core potentials, and there is no other relativity, no spin–orbit coupling and no counterpoise correction. The second continuum is C-PCM, with 1.2 times the van der Waals radii (1.32 Å for H, and at least 2.4 Å for metals) and no surface tensions. The values in a vacuum are on the same structures. There most ions with two or more negative charges don't bind their last electrons, which only the basis holds in. CCSD(T) is a composite estimate of its basis limit in a vacuum, with ωB97M-V's solvation energy added: Hartree–Fock in quadruple zeta, MP2's correlation extrapolated from triple and quadruple zeta (both by PySCF), and Psi4's DLPNO-CCSD(T) less its local MP2 in triple zeta, with its normal cut-offs, but for a tight one on pairs and looser ones on triples. The bases are jun-cc-pV(n+d)Z for H, B to F and Al to Cl, cc-pwCVnZ for the d block, and aug-cc-pwCVnZ less its highest diffuse shell for the heavier p block, with core potentials from Cu on. The d block's outer cores and the heavier p block's d shells are correlated, and other cores are frozen. On 14 small reactions of ours, the local approximation was 0.014 eV (0.6% of their mean size) from canonical CCSD(T) on average, and at most 0.04 eV (3%), and bound every complex a little too weakly.", "charges_and_bond_orders": "Charges, Wiberg's bond orders (both in intrinsic atomic orbitals) and frontier levels are ωB97M-V's in SMD. Atoms are numbered by their lines in that point's own structure, and angles are in degrees.", "free_energies": "A free energy adds to each method's energy the zero-point and thermal terms of a rigid rotor and harmonic oscillator, with Grimme's free-rotor entropy for soft modes, at 1 mol/L. Each state is the lowest arrangement that was found for it, with no symmetry number or entropy of conformers, so values are for one bond. Changes of conformer and of hydrogen bonds, the moves of protons away from an intermediate's centre or within the reactants' and products' complexes, and a metal's uptake of water are all taken to be fast.", "barriers_and_rates": "The barrier is the largest rise in free energy along the path, from the separate reactants, their complex, or any intermediate that is reached before that rise's top. B3LYP-D4, with estimated thermal terms, judges which minima off the path are so reached. But where such a minimum seemed deep enough to raise the barrier, and its way in lay within about 30 kJ/mol of that top, ωB97M-V at 25 °C settles it for all methods. Every method's barrier is along the path that is lowest by ωB97M-V, which needn't be its own lowest. Rates are Eyring's, with no tunnelling or recrossing. The continuum is that of pure water at 25 °C at every temperature, which is a rough stand-in for a hot or concentrated bath, and its own entropy is counted in the energy. Bringing molecules together costs a gas's entropy here, so a barrier from the separate reactants probably grows too fast with temperature, by roughly 15 kJ/mol in 100 K, and these rates give no reliable activation energy."}, "known_errors": "These calculations missed their check against measurements, in every method. On 31 measured rates of molecules in water, ωB97M-V's barriers are 13 kJ/mol (17%) off on average, which is over a hundredfold in rate. It orders 49 of 53 clearly different pairs of molecules' rates rightly, but its differences are about as far off as the measured ones are large. Against 19 etch rates of Si, Ge and their compounds, each taken as one site's barrier, it's 27 kJ/mol (30%) off, and orders only 16 of 21 clear pairs rightly, so it doesn't predict selectivities. Its 22 activation energies are 30 kJ/mol (51%) too low on average. No molecule tested an oxidation, fluoride's attack on Si, or any bond of Si or Ge but Si–O, and nothing tested HfO₂, ZrO₂, a low-k film or any III–V compound but AlN. The continuum alone hydrates a small ion too weakly, so with few waters the separate reactants lie too high, by tens of kJ/mol where there are none, and the levels above them are too low. The barrier can still be much higher, with so little water to carry a proton or hydrate the group that leaves. Water's own path also runs in such a bath, so a barrier above water's doesn't mean that this etchant slows the step. In our own tests, three new searches in place of the one, with an earlier and less thorough way of following them up, moved 102 barriers by 4 kJ/mol (6%) on average, 13 of them by over 10, and by at most 26. Converging and vibrating the structures again in a triple-zeta basis on every atom moved 21 smaller cases' barriers by 1.2 kJ/mol (1.4%) on average, and by at most 4. The forces leave out the grid's response. Adding it, on a finer grid, moved 34 structures' free energies by 0.3 kJ/mol on average (0.4% of a typical barrier), and by at most 3.", "separate_reactants": {"about": "The zero of every level is the cluster alone at 1 mol/L, and the etchant together with its waters at 1 mol/L, each in the continuum.", "cluster": {"centre": "Ge6", "centre's_charge": 1.8, "centre's_neighbours": [{"atoms": "Ge6–O5", "group": "O(Ge), which leaves", "length_ang": 1.78, "bond_order": 0.73, "charge": -0.94, "hydrogen_bonds_accepted": 0}, {"atoms": "Ge6–O7", "group": "OH", "length_ang": 1.769, "bond_order": 0.79, "charge": -0.87, "hydrogen_bonds_accepted": 0, "angle_from_the_leaving_atom": 110}, {"atoms": "Ge6–O8", "group": "OH", "length_ang": 1.774, "bond_order": 0.78, "charge": -0.88, "hydrogen_bonds_accepted": 0, "angle_from_the_leaving_atom": 110}, {"atoms": "Ge6–O9", "group": "OH", "length_ang": 1.768, "bond_order": 0.79, "charge": -0.87, "hydrogen_bonds_accepted": 0, "angle_from_the_leaving_atom": 111}], "highest_filled_eV": -11.494, "lowest_empty_eV": 0.254}, "etchant_with_its_waters": {"molecules": "H₃O⁺", "highest_filled_eV": -15.674}}, "mechanism": "associative: the centre takes a new group, and the bond breaks afterwards", "lowest_path_found": [{"point": "the reactants' complex", "molecules": "Ge₂H₆O₇ + H₃O⁺", "free_energy_at_25_C_kJ_per_mol": {"ωB97M-V": -20.0, "PBE0-D3(BJ)": -30.1, "r²SCAN-D4": -26.5, "LC-ωPBE-D3(BJ)": -24.4, "ωB97M-V in C-PCM": -22.1}, "energy_without_thermal_terms_by_ωB97M-V_kJ_per_mol": -61.8, "centre": "Ge6", "centre's_charge": 1.82, "centre's_neighbours": [{"atoms": "Ge6–O5", "group": "O(Ge), which leaves", "length_ang": 1.764, "bond_order": 0.75, "charge": -0.93, "hydrogen_bonds_accepted": 0}, {"atoms": "Ge6–O7", "group": "OH", "length_ang": 1.76, "bond_order": 0.81, "charge": -0.85, "hydrogen_bonds_accepted": 0, "angle_from_the_leaving_atom": 111}, {"atoms": "Ge6–O8", "group": "OH", "length_ang": 1.795, "bond_order": 0.7, "charge": -0.81, "hydrogen_bonds_accepted": 1, "angle_from_the_leaving_atom": 103}, {"atoms": "Ge6–O9", "group": "OH", "length_ang": 1.764, "bond_order": 0.8, "charge": -0.85, "hydrogen_bonds_accepted": 0, "angle_from_the_leaving_atom": 115}], "imaginary_modes_counted_as_real_per_cm": ["31i"]}, {"point": "saddle 1", "what": "Between the two ends of its descents, Ge6–O10 forms and H17 moves from O10 to O5.", "unstable_mode_per_cm": "83i", "that_mode_mostly_changes": ["Ge6–O10", "O10–H17"], "free_energy_at_25_C_kJ_per_mol": {"ωB97M-V": 36.6, "PBE0-D3(BJ)": 36.2, "r²SCAN-D4": 36.1, "LC-ωPBE-D3(BJ)": 40.8, "ωB97M-V in C-PCM": 25.4}, "energy_without_thermal_terms_by_ωB97M-V_kJ_per_mol": -8.3, "centre": "Ge6", "centre's_charge": 1.8, "centre's_neighbours": [{"atoms": "Ge6–O5", "group": "OH(Ge), which leaves", "length_ang": 1.882, "bond_order": 0.52, "charge": -0.75, "hydrogen_bonds_accepted": 0}, {"atoms": "Ge6–O7", "group": "OH", "length_ang": 1.761, "bond_order": 0.82, "charge": -0.84, "hydrogen_bonds_accepted": 0, "angle_from_the_leaving_atom": 110}, {"atoms": "Ge6–O8", "group": "OH", "length_ang": 1.788, "bond_order": 0.73, "charge": -0.83, "hydrogen_bonds_accepted": 1, "angle_from_the_leaving_atom": 95}, {"atoms": "Ge6–O9", "group": "OH", "length_ang": 1.755, "bond_order": 0.84, "charge": -0.83, "hydrogen_bonds_accepted": 0, "angle_from_the_leaving_atom": 114}, {"atoms": "Ge6–O10", "group": "OH₂", "length_ang": 2.446, "bond_order": 0.17, "charge": -0.72, "hydrogen_bonds_accepted": 0, "angle_from_the_leaving_atom": 71}], "other_changing_bonds": [{"atoms": "O10–H17", "length_ang": 1.956, "bond_order": 0.04}]}, {"point": "intermediate 1", "what": "an adduct", "molecules": "Ge₂H₉O₈⁺", "free_energy_at_25_C_kJ_per_mol": {"ωB97M-V": -4.3, "PBE0-D3(BJ)": -0.6, "r²SCAN-D4": -4.0, "LC-ωPBE-D3(BJ)": -1.2, "ωB97M-V in C-PCM": -16.9}, "energy_without_thermal_terms_by_ωB97M-V_kJ_per_mol": -44.4, "centre": "Ge6", "centre's_charge": 1.78, "centre's_neighbours": [{"atoms": "Ge6–O5", "group": "OH(Ge), which leaves", "length_ang": 2.002, "bond_order": 0.4, "charge": -0.77, "hydrogen_bonds_accepted": 0}, {"atoms": "Ge6–O7", "group": "OH", "length_ang": 1.78, "bond_order": 0.74, "charge": -0.84, "hydrogen_bonds_accepted": 0, "angle_from_the_leaving_atom": 83}, {"atoms": "Ge6–O8", "group": "OH", "length_ang": 1.769, "bond_order": 0.79, "charge": -0.85, "hydrogen_bonds_accepted": 0, "angle_from_the_leaving_atom": 94}, {"atoms": "Ge6–O9", "group": "OH", "length_ang": 1.769, "bond_order": 0.79, "charge": -0.85, "hydrogen_bonds_accepted": 0, "angle_from_the_leaving_atom": 95}, {"atoms": "Ge6–O10", "group": "OH₂", "length_ang": 2.022, "bond_order": 0.39, "charge": -0.65, "hydrogen_bonds_accepted": 0, "angle_from_the_leaving_atom": 178}]}, {"point": "saddle 2", "what": "Between the two ends of its descents, Ge6–O5 breaks.", "unstable_mode_per_cm": "39i", "that_mode_mostly_changes": ["O5–Ge6"], "free_energy_at_25_C_kJ_per_mol": {"ωB97M-V": 30.7, "PBE0-D3(BJ)": 29.9, "r²SCAN-D4": 27.5, "LC-ωPBE-D3(BJ)": 34.3, "ωB97M-V in C-PCM": 19.5}, "energy_without_thermal_terms_by_ωB97M-V_kJ_per_mol": -16.1, "centre": "Ge6", "centre's_charge": 1.81, "centre's_neighbours": [{"atoms": "Ge6–O5", "group": "OH(Ge), which leaves", "length_ang": 2.536, "bond_order": 0.14, "charge": -0.82, "hydrogen_bonds_accepted": 0}, {"atoms": "Ge6–O7", "group": "OH", "length_ang": 1.774, "bond_order": 0.79, "charge": -0.86, "hydrogen_bonds_accepted": 0, "angle_from_the_leaving_atom": 175}, {"atoms": "Ge6–O8", "group": "OH", "length_ang": 1.758, "bond_order": 0.83, "charge": -0.83, "hydrogen_bonds_accepted": 0, "angle_from_the_leaving_atom": 74}, {"atoms": "Ge6–O9", "group": "OH", "length_ang": 1.764, "bond_order": 0.8, "charge": -0.82, "hydrogen_bonds_accepted": 1, "angle_from_the_leaving_atom": 74}, {"atoms": "Ge6–O10", "group": "OH₂", "length_ang": 1.889, "bond_order": 0.53, "charge": -0.66, "hydrogen_bonds_accepted": 0, "angle_from_the_leaving_atom": 77}]}, {"point": "the products' complex", "molecules": "GeH₄O₄ + GeH₅O₄⁺", "free_energy_at_25_C_kJ_per_mol": {"ωB97M-V": 9.8, "PBE0-D3(BJ)": 1.3, "r²SCAN-D4": 5.3, "LC-ωPBE-D3(BJ)": 9.5, "ωB97M-V in C-PCM": 15.0}, "energy_without_thermal_terms_by_ωB97M-V_kJ_per_mol": -39.2, "centre": "Ge6", "centre's_charge": 1.83, "centre's_neighbours": [{"atoms": "Ge6–O5", "group": "OH(Ge), which leaves", "length_ang": 3.697, "bond_order": 0, "charge": -0.8, "hydrogen_bonds_accepted": 1}, {"atoms": "Ge6–O7", "group": "OH", "length_ang": 1.753, "bond_order": 0.84, "charge": -0.86, "hydrogen_bonds_accepted": 0}, {"atoms": "Ge6–O8", "group": "OH", "length_ang": 1.747, "bond_order": 0.85, "charge": -0.85, "hydrogen_bonds_accepted": 0}, {"atoms": "Ge6–O9", "group": "OH", "length_ang": 1.744, "bond_order": 0.86, "charge": -0.83, "hydrogen_bonds_accepted": 0}, {"atoms": "Ge6–O10", "group": "OH₂", "length_ang": 1.902, "bond_order": 0.5, "charge": -0.67, "hydrogen_bonds_accepted": 0}]}], "barrier": {"at_25_C_kJ_per_mol": {"ωB97M-V": 56.6, "PBE0-D3(BJ)": 66.3, "r²SCAN-D4": 62.6, "LC-ωPBE-D3(BJ)": 65.2, "ωB97M-V in C-PCM": 47.4}, "range_over_the_methods_kJ_per_mol": 18.9, "that_range_as_percent_of_ωB97M-V's_barrier": 33, "by_ωB97M-V_it_runs": "from the reactants' complex to saddle 1", "its_parts_by_ωB97M-V_kJ_per_mol": {"energy_in_a_vacuum": 16.5, "the_continuum": 37.0, "zero_point_energy": 0.9, "thermal_enthalpy": -1.4, "minus_T_times_entropy": 3.6}, "the_same_rise_by_the_structures'_B3LYP-D4_kJ_per_mol": 68.2}, "rates": [{"celsius": 25, "barrier_by_ωB97M-V_kJ_per_mol": 56.6, "log10_of_the_rate_per_second_with_1_mol_per_L_of_etchant": {"ωB97M-V": 2.9, "PBE0-D3(BJ)": 1.2, "r²SCAN-D4": 1.8, "LC-ωPBE-D3(BJ)": 1.4, "ωB97M-V in C-PCM": 4.5}, "log10_of_the_dilute_rate_constant_from_the_separate_reactants_by_ωB97M-V_L_per_mol_s": 6.4}, {"celsius": 80, "barrier_by_ωB97M-V_kJ_per_mol": 56.9, "log10_of_the_rate_per_second_with_1_mol_per_L_of_etchant": {"ωB97M-V": 4.4, "PBE0-D3(BJ)": 3.0, "r²SCAN-D4": 3.6, "LC-ωPBE-D3(BJ)": 3.2, "ωB97M-V in C-PCM": 5.8}}, {"celsius": 160, "barrier_by_ωB97M-V_kJ_per_mol": 57.4, "log10_of_the_rate_per_second_with_1_mol_per_L_of_etchant": {"ωB97M-V": 6.0, "PBE0-D3(BJ)": 4.9, "r²SCAN-D4": 5.3, "LC-ωPBE-D3(BJ)": 5.0, "ωB97M-V in C-PCM": 7.1}}], "net_reaction": {"about": "That bond's reaction with the neutral reagent, between separate molecules in the continuum with no explicit water, each at 1 mol/L but for water, which is pure. Against eight measured equilibria, ωB97M-V's net reactions are 28 kJ/mol (109%) too favourable for the four in which HF replaces a borate's OH, and 6 (47%) off on average for the rest.", "smiles": "O + [OH][Ge]([OH])([OH])[O][Ge]([OH])([OH])[OH] >> [OH][Ge]([OH])([OH])[OH] + [OH][Ge]([OH])([OH])[OH]", "free_energy_at_25_C_kJ_per_mol": {"ωB97M-V": -7.4, "PBE0-D3(BJ)": -7.2, "r²SCAN-D4": -7.9, "LC-ωPBE-D3(BJ)": -6.9, "CCSD(T)": -6.5, "ωB97M-V in C-PCM": -3.5}, "energy_without_thermal_terms_by_ωB97M-V_kJ_per_mol": 12.1}, "other_saddles_or_held_points": {"about": "These are the structures' own B3LYP-D4 energies, with no thermal terms, above the reactants' complex. None is on the paths above.", "list": [{"between": ["the reactants' complex", "the products' complex"], "is_a_saddle": true, "energy_kJ_per_mol": 82.6, "changing_bonds_ang": ["O–Ge 2.02", "Ge–O 2.08"]}]}, "starts_in_the_search": 10002, "series": ["Ge–OGe(OH)₃, with OH or F on the centre, in which what changes is the number of F groups on the centre", "Ge(OH)₃ bound to a bridge or a halogen, in which what changes is the group that leaves", "M(OH)₃–OM(OH)₃, in which what changes is the element M", "Ge(OH)₃–OGe(OH)₃ with each etchant"], "structures_ang": {"the separate cluster": ["O -1.713 0.677 0.645", "Ge -0.489 -0.357 1.429", "O 0.066 0.239 2.997", "O -1.063 -1.975 1.843", "O 0.837 -0.387 0.258", "Ge 0.955 0.186 -1.424", "O 2.352 1.255 -1.607", "O -0.570 0.955 -1.904", "O 1.410 -1.136 -2.508", "H -2.595 0.633 1.051", "H 0.411 1.146 2.950", "H -1.401 -2.460 1.071", "H 2.268 2.072 -1.087", "H -1.192 0.974 -1.143", "H 0.725 -1.821 -2.571"], "the reactants' complex": ["O 3.119 -1.095 -0.869", "Ge 1.494 -1.020 -0.197", "O 0.901 -2.668 -0.396", "O 1.491 -0.471 1.511", "O 0.535 0.210 -1.022", "Ge -1.187 0.483 -1.288", "O -1.450 1.432 -2.746", "O -1.695 1.358 0.195", "O -2.130 -0.977 -1.586", "O -0.349 1.077 2.335", "H 3.616 -0.267 -0.754", "H -0.036 -2.764 -0.156", "H 1.889 -1.096 2.142", "H -1.019 2.303 -2.715", "H -2.652 1.514 0.270", "H -2.051 -1.631 -0.870", "H 0.423 0.451 2.053", "H 0.034 1.935 2.597", "H -0.932 1.226 1.496"], "saddle 1": ["O -1.351 -1.016 2.243", "Ge -1.998 -0.633 0.666", "O -2.813 -1.919 -0.196", "O -3.102 0.719 0.526", "O -0.464 -0.204 -0.340", "Ge 1.302 0.286 0.085", "O 2.423 -0.861 -0.641", "O 1.170 -0.136 1.818", "O 1.587 2.018 0.114", "O 0.926 0.627 -2.308", "H -0.399 -0.737 2.292", "H -2.351 -2.774 -0.140", "H -2.824 1.496 1.042", "H 2.810 -1.437 0.042", "H 1.463 0.581 2.406", "H 1.829 2.389 -0.751", "H -0.585 -0.117 -1.313", "H 1.583 0.198 -2.880", "H 0.795 1.520 -2.667"], "intermediate 1": ["O -2.254 1.573 0.659", "Ge -2.081 -0.161 0.431", "O -2.356 -0.821 -1.178", "O -3.188 -0.868 1.594", "O -0.368 -0.645 0.926", "Ge 1.283 -0.028 -0.021", "O 0.105 0.700 -1.139", "O 1.882 -1.665 -0.318", "O 1.905 0.906 1.347", "O 2.909 0.618 -1.034", "H -1.622 2.067 0.109", "H -1.643 -0.526 -1.775", "H -3.316 -1.824 1.467", "H 0.484 1.279 -1.820", "H 1.222 -2.336 -0.077", "H 1.253 0.979 2.064", "H 3.049 1.583 -1.065", "H 3.014 0.286 -1.945", "H -0.277 -1.117 1.775"], "saddle 2": ["O 0.255 -1.240 1.778", "Ge -0.979 -1.755 0.569", "O -2.534 -0.964 0.758", "O -1.282 -3.484 0.583", "O -0.202 -1.075 -0.890", "Ge 0.452 1.375 -0.841", "O 0.887 3.086 -0.658", "O 1.081 0.736 -2.354", "O -1.272 1.335 -0.470", "O 1.438 0.651 0.599", "H -0.047 -1.163 2.700", "H -2.446 -0.044 0.431", "H -0.474 -4.013 0.700", "H 1.775 3.300 -0.990", "H 1.570 1.426 -2.837", "H -1.578 2.216 -0.190", "H 0.515 -1.620 -1.256", "H 1.830 1.332 1.181", "H 1.010 -0.099 1.187"], "the products' complex": ["O -0.401 -1.267 1.705", "Ge 1.203 -0.573 1.385", "O 0.955 1.186 1.369", "O 2.535 -1.160 2.373", "O 1.563 -1.018 -0.311", "Ge -1.599 0.629 -1.289", "O -0.966 2.056 -0.492", "O -2.266 -0.653 -0.307", "O -2.717 0.966 -2.584", "O -0.095 -0.223 -2.081", "H -0.728 -1.094 2.605", "H 1.782 1.698 1.343", "H 2.388 -1.044 3.328", "H -0.279 1.826 0.183", "H -1.676 -0.901 0.447", "H -2.537 1.802 -3.047", "H 0.614 -0.572 -1.407", "H 1.859 -1.936 -0.437", "H 0.365 0.277 -2.783"]}, "run_times": ["search by a learned potential (OrbMol-v2) plus a model of solvation, 2 runs (15 to 19 atoms): 130 to 1,635 s each on 16 vCPUs (AMD EPYC, Intel Xeon).", "convergence of saddles, with the descents to their ends, by B3LYP-D4 in C-PCM water, in PySCF, 3 runs (19 atoms): 480 to 655 s each on 8 vCPUs (AMD EPYC).", "relaxation of the lowest candidates by B3LYP-D4 in C-PCM water, in PySCF, 5 runs (15 to 19 atoms): 48 to 430 s each on 8 vCPUs (AMD EPYC, Intel Xeon).", "vibrations by B3LYP-D4 in C-PCM water, in PySCF, 6 runs (15 to 19 atoms): 256 to 485 s each on 16 vCPUs (AMD EPYC).", "def2-TZVPD single points in PySCF, in four functionals in SMD water, and in ωB97M-V also in C-PCM and a vacuum, 10 runs (3 to 19 atoms): 18 to 686 s each on 4 vCPUs (AMD EPYC, Intel Xeon).", "search by a learned potential (OrbMol-v2) plus a model of solvation, 3 runs (3 to 9 atoms): 10 to 198 s each on 4 vCPUs (AMD EPYC, Intel Xeon).", "relaxation of the lowest candidates by B3LYP-D4 in C-PCM water, in PySCF, 3 runs (3 to 9 atoms): 15 to 86 s each on 4 vCPUs (AMD EPYC, Intel Xeon).", "vibrations by B3LYP-D4 in C-PCM water, in PySCF, 3 runs (3 to 9 atoms): 7 to 126 s each on 4 vCPUs (AMD EPYC, Intel Xeon)."]}